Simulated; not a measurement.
{"formula": "ScPd2Cu", "space_group": "Fm-3m", "property": "orbital make-up of the electronic states", "method": {"name": "r²SCAN, with Löwdin's projections of the states", "program": "our DFT code", "known_error": "In our tests on 61 crystals, our DFT code and VASP agreed within 0.05 eV on a centre and 1 point on a share nine times in ten, but another choice of orbitals often changes a share by 10 to 60% of itself, and typically moves a centre by 0.1 eV, or by 0.3 for an early metal's d and 0.7 for a metal's p."}, "notes": ["Our DFT code projects the states on free atoms' orbitals, made orthogonal by Löwdin's method, and our own script averages over energy, so counts and shares are approximate.", "A shell's centre is the mean energy of the middle 80% of its filled states, over all its element's atoms, and its marks are the means around their 10% and 90% points. Its count includes its share of the bonds, so a formally empty shell has one too.", "Energies are from the Fermi level, and states are counted down to −12 eV, or −17 for Sc 3d. A shell may have gaps between its marks, so its centre is a mean and needn't be a level. Weight in a distant band can pull a mark far out, and the centre too.", "Densities of states are of both spins, and are converged to about 5%, except beside narrow peaks and in dips. Those at the Fermi level are averaged over about 0.1 eV, so beside a steep edge they take in its tail.", "The d shell of Sc is wide enough to take in part of the neighbours' states, so its weight in the filled states and at the Fermi level can be too high."], "caution": "Some of these results are doubtful; see the notes after them.", "values": {"filled_shells": {"Sc 3d": {"electrons_per_atom": 1.7, "centre_eV": -3.07, "lower_mark_eV": -5.1, "upper_mark_eV": -0.4}, "Pd 4d": {"electrons_per_atom": 9.4, "centre_eV": -3.58, "lower_mark_eV": -4.9, "upper_mark_eV": -1.9}, "Cu 3d": {"electrons_per_atom": 9.8, "centre_eV": -2.55, "lower_mark_eV": -4.2, "upper_mark_eV": -1.8}}, "states_at_the_fermi_level_per_eV_per_atom": 0.59, "mean_states_per_eV_per_atom_in_ranges_from_the_fermi_level": {"−1.5 to 0 eV": 0.35, "−0.3 to 0 eV": 0.41, "0 to 0.3 eV": 0.57, "0 to 1.5 eV": 0.59}, "shares_at_the_fermi_level_percent": {"Sc 3d": 27, "Pd 4d": 23, "Cu 3d": 5, "the rest": 45}, "states_at_the_fermi_level_per_eV_per_atom_of_its_element": {"Sc 3d": 0.63, "Pd 4d": 0.28, "Cu 3d": 0.12}}, "structure": {"cell": {"a": 6.248}, "sites": [["Sc", "4a", 0, 0, 0], ["Pd", "8c", 0.25, 0.25, 0.25], ["Cu", "4b", 0.5, 0.5, 0.5]], "relaxed_in": "r²SCAN", "starting_structure": "a calculated one from the Materials Project"}, "ground_state": {"method": "r²SCAN", "program": "our DFT code", "energy_above_hull_meV_per_atom": 78, "magnetic_order": "none"}, "notes_on_the_results": {"notes": ["Within 1.5 eV of the Fermi level the density of states, per eV and atom and averaged over about 0.1 eV, is highest (0.66) at −1.25 eV. It stays above half of that from −1.38 to −0.93 eV. Within 1.5 eV of the Fermi level it is lowest (0.20) at −0.35 eV.", "The rest of the states lies in shells that aren't named, such as most elements' outer s, or in no orbital, as between the atoms. At the Fermi level it is so large that the named shells are a poor description. Most metals' empty p shells aren't projected on, so their neighbours' counts and shares take in part of that weight.", "The remaining notes are on the crystal's structure and ground state.", "Another structure of this formula, one from Alexandria in space group P4/mmm, lies 74 meV per atom below the crystal."]}, "run_times": {"this_property": ["Our DFT code, r²SCAN single point with density of states (4 atoms, 10×10×10 k-mesh, 18×18×18 k-mesh for the density of states): 13 s on 4 vCPUs (Intel Xeon)."]}}